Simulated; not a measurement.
{"formula": "TiNiAl", "space_group": "P-62m", "property": "Bader charges", "method": {"name": "r²SCAN, with Bader's analysis of the density", "program": "our DFT code", "known_error": "In our tests on over 100 crystals, our DFT code's and VASP's mean charges of an element differed by 0.01 e in the median, and by about 0.3 e at most, in perchlorates, where our DFT code's match a calculation with all the electrons."}, "notes": ["Sites are numbered by element in the order of the structure's list, and are given only where an element's atoms differ by 0.05 e or more.", "A Bader charge is not an oxidation state: in a salt it's usually smaller, and in an alloy it also counts how the atoms share the space.", "Our own script averages the atoms' charges, and gives any maximum of the density on a bond between two like atoms of a non-metal or metalloid to those atoms.", "Electrons between the atoms, as in an electride, count as an atom's unless the density has a maximum there."], "caution": "The crystal's structure or ground state is in some doubt; see the notes after the results.", "values": {"mean_charges_e": {"Ti": 1.35, "Ni": -2.67, "Al": 1.31}, "charges_of_unlike_sites_e": {"Ni1": -3.23, "Ni2": -2.38}, "mean_basin_volumes_Å3": {"Ti": 10.5, "Ni": 22.3, "Al": 8.8}}, "structure": {"cell": {"a": 6.744, "c": 3.169}, "sites": [["Ti", "3f", 0.4004, 0, 0], ["Ni", "1a", 0, 0, 0], ["Ni", "2d", "1/3", "2/3", 0.5], ["Al", "3g", 0.738, 0, 0.5]], "relaxed_in": "r²SCAN", "starting_structure": "a calculated one from the Alexandria database"}, "ground_state": {"method": "r²SCAN", "program": "our DFT code", "energy_above_hull_meV_per_atom": 0, "magnetic_order": "none"}, "notes_on_the_results": {"notes": ["The remaining notes are on the crystal's structure and ground state.", "Learned potentials relaxed some other structures of this formula and put them higher, and DFT didn't calculate them, so one may still be lower."]}, "run_times": {"this_property": ["Our DFT code, r²SCAN single point with Bader charges (9 atoms, 1,024 k-points): 55 s on 4 vCPUs (AMD EPYC)."]}}